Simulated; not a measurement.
{"formula": "Cs2SnTe2Se", "space_group": "C2/m", "property": "relaxed structure and formation energy", "method": {"name": "r²SCAN+rVV10", "program": "dft"}, "notes": ["The values with spin–orbit coupling rest on a further run, with no atom moved. All the others leave it out.", "The hull is built from a list of measured and predicted phases of these elements, in the same method. Most of those were relaxed by a learned potential and then loosely by DFT, which in a few left the potential's cell as it was.", "A label such as Cs1 counts that element's sites, in the structure's order.", "Our list of phases has no other structure of this formula, so none was compared.", "The gap in r²SCAN+rVV10 is typically 20 to 30% too narrow, by our tests.", "With spin–orbit coupling a gap in r²SCAN+rVV10 is usually too narrow, so it needn't be nearer the real one than the gap without."], "values": {"formation_energy_eV_per_atom": -0.956, "energy_above_hull_meV_per_atom": 4, "cohesive_energy_eV_per_atom": 3.08, "band_gap_eV": 1.74, "gap_is_direct": true, "least_direct_gap_eV": 1.74, "density_g_per_cm3": 4.5, "volume_Å3_per_atom": 44.24, "magnetic_order": "none", "formation_energy_with_spin_orbit_eV_per_atom": -0.954, "band_gap_with_spin_orbit_eV": 1.63, "least_direct_gap_with_spin_orbit_eV": 1.63, "dimensions_of_bonding": 3, "is_polar": false, "nearest_neighbours_Å": {"Sn–Se": 2.63, "Sn–Te": 2.68, "Cs–Te": 3.68}, "neighbours": {"Cs1": "5 Te (1 at 3.68, 1 at 3.80 and 3 at 3.91 Å) and 2 Se at 3.83 Å [distorted CsTe₅Se₂ pentagonal bipyramid]", "Cs2": "5 Te (1 at 3.85, 1 at 3.88 and 3 at 3.93 Å) and 2 Se at 4.06 Å", "Sn": "2 Se at 2.63 Å and 2 Te at 2.68 and 2.69 Å [SnSe₂Te₂ tetrahedron, angles 95 to 119°]", "Te1": "1 Sn at 2.68 Å and 5 Cs at 3.68 to 3.93 Å", "Te2": "1 Sn at 2.69 Å and 5 Cs (1 at 3.88, 3 at 3.91 and 1 at 3.93 Å)", "Se": "2 Sn at 2.63 Å (85° apart) and 4 Cs (2 at 3.83 and 2 at 4.06 Å)"}, "shortest_distances_of_other_pairs_Å": {"Sn–Sn": 3.54}, "lowest_mixture_of_other_formulas": [{"formula": "Cs2SnTeSe2", "space_group": "C2/m", "share_of_atoms": 0.5, "formation_energy_eV_per_atom": -1.038, "structure_is_from": "OQMD"}, {"formula": "Cs3SnTe3", "space_group": "C2/c", "share_of_atoms": 0.233, "formation_energy_eV_per_atom": -1.072, "structure_is_from": "the Materials Project"}, {"formula": "Cs2SnTe4", "space_group": "Pnma", "share_of_atoms": 0.233, "formation_energy_eV_per_atom": -0.778, "structure_is_from": "the Materials Project"}, {"formula": "SnTe", "space_group": "Fm-3m", "share_of_atoms": 0.033, "formation_energy_eV_per_atom": -0.283, "structure_is_from": "the Materials Project"}], "energy_above_that_mixture_meV_per_atom": 4}, "structure": {"cell": {"a": 15.243, "b": 7.713, "c": 11.091, "beta": 125.49}, "sites": [["Cs", "4i", 0.0899, 0, 0.3529], ["Cs", "4i", 0.283, 0, 0.1623], ["Sn", "4i", 0.3858, 0, 0.8133], ["Te", "4i", 0.1889, 0, 0.7566], ["Te", "4i", 0.4043, 0, 0.5868], ["Se", "4g", 0, 0.2487, 0]], "relaxed_in": "r²SCAN+rVV10", "before_relaxation": {"source": "a calculated one from the Open Quantum Materials Database", "space_group": "C2/m", "cell": {"a": 15.884, "b": 7.874, "c": 11.311, "beta": 125.59}, "sites": [["Cs", "4i", 0.0882, 0, 0.3638], ["Cs", "4i", 0.306, 0, 0.179], ["Sn", "4i", 0.3839, 0, 0.8192], ["Te", "4i", 0.1951, 0, 0.7718], ["Te", "4i", 0.3916, 0, 0.585], ["Se", "4g", 0, 0.2525, 0]]}}, "notes_on_the_results": {"notes": ["DFT reaches this structure both by itself and after a learned potential has taken the relaxation's first steps. No distortion of lower symmetry was looked for, except any that an order of spins or orbitals brings, so the crystal may be unstable against one.", "Through its 2 Te and 2 Se, Sn shares an edge with 1 Sn. That count leaves out Cs.", "The formation energy is relative to bcc Cs, grey Sn, trigonal Te and trigonal Se.", "No moments survive from a start with parallel spins.", "The band gap is direct, at the zone-boundary point k = (1, 0, −0.5). Here k is in the reciprocal axes of the conventional cell."], "on_the_method": {"known_error": "On compounds with a large volume per atom in our tests, it missed measured formation enthalpies by 0.06 eV per atom and volumes by 1.7% on average. Its competing phases and elements may have used any of our builds. Put on one zero, their energies agreed within 0.13 meV per atom in nine of ten, but about one magnetic run in fifty ended in another state."}}, "run_times": {"relaxation_and_ground_state": ["The learned potential PET-MAD, first guess at the structure, which DFT may not use (12 atoms): 21 s on 4 vCPUs (Intel Xeon).", "r²SCAN+rVV10 single point, 2 runs (12 atoms, 18 k-points, spin-polarised): 6 to 17 s each on 16 vCPUs.", "r²SCAN+rVV10 single point (12 atoms, 16 k-points): 6 s on 4 vCPUs (AMD EPYC 9R45).", "r²SCAN+rVV10 relaxation, 2 runs (12 atoms): 26 s (18 k-points, 8 steps) and 39 s (16 k-points, 7 steps) on 4 vCPUs.", "r²SCAN+rVV10 relaxation (12 atoms, 75 k-points, 2 steps): 13 s on 16 vCPUs (Intel Xeon).", "r²SCAN+rVV10 single point with band energies, 2 runs (12 atoms, 18 k-points): 13 s (bands at 17 k-points) and 14 s (bands at 62 k-points) on 16 vCPUs.", "r²SCAN+rVV10 single point with band energies (12 atoms, 18 k-points, bands at 34 k-points): 48 s on 4 vCPUs (Intel Xeon Platinum 8488C).", "r²SCAN+rVV10+SOC single point with band energies (12 atoms, 16 k-points, bands at 9 k-points): 3 s on one H100 GPU.", "r²SCAN+rVV10+SOC single point with band energies (12 atoms, 16 k-points, with a search for the band edges over many further k-points): 13 s on 16 vCPUs (AMD EPYC).", "Together these used 30 vCPU-minutes and 3 s of an H100."]}}